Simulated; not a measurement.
{"formula": "Sr2Mn2O5", "space_group": "Ima2", "property": "magnetic ordering temperature, exchange couplings and magnons", "method": {"name": "r²SCAN+U (U = 1.7 eV on Mn) fit to collinear orders' energies, with a classical Monte Carlo", "program": "The DFT code and UppASD 6.0.2", "known_error": "On oxides and fluorides with a U it was mostly too low, and came within a quarter of the measured ordering temperature for 7 of 9 in our first test but only 1 of 11 in a second, where it gave 0.1 to 2 times the measured one, and it was far too high for a ferromagnetic iodide."}, "notes": ["These values belong to the calculated collinear order, which may well not be the real one, and another order would have others.", "The couplings are from the energies of collinear orders, with the relaxed crystal held. 23 runs were made, in cells of up to 36 atoms. The k-meshes have 36 to 72 points. The order's distortion, which is averaged out of the structure, is left out of these runs too. It lowers the calculated order, so the model can understate that order's stability and its ordering temperature.", "The Curie–Weiss temperature is much rougher than an ordering temperature, and can have the wrong sign where couplings compete.", "A coupling's neighbours are the number of such pairs that an atom of its first site has, on average.", "With the same couplings, quantum spins S would have mean-field and Curie–Weiss temperatures (S + 1)/S times as large as these classical ones.", "With a U the couplings and magnons may still be too strong. Classical spins order too low, which can hide that in the temperature.", "An element's sites are numbered as they come in the structure.", "The remaining notes are on the crystal's structure and ground state.", "In our tests on oxides, the gap in r²SCAN with a U missed measured ones by 0.5 eV on average, and was about as often too wide as too narrow.", "r²SCAN+U can choose the wrong magnetic order, or give one to a crystal that really has none."], "caution": "Some of these results are doubtful; see the notes after them.", "values": {"curie_temperature_K": null, "mean_field_temperature_K": null, "curie_weiss_temperature_K": -41, "model_keeps_the_order": null, "magnon_bandwidth_meV": null, "mean_spins_with_what_they_induce_μB": {"Mn1": 4.0, "Mn2": 4.0}, "chief_couplings": [{"pair": "Mn2–Mn2", "distance_Å": 3.34, "neighbours": 2, "spins": "parallel", "J_meV": 8.8}, {"pair": "Mn1–Mn1", "distance_Å": 3.79, "neighbours": 4, "spins": "opposed", "J_meV": -14.2}, {"pair": "Mn1–Mn2", "distance_Å": 4.21, "neighbours": 2, "spins": "half opposed", "J_meV": 2.5}, {"pair": "Mn1–Mn2", "distance_Å": 5.39, "neighbours": 2, "spins": "half opposed", "J_meV": 1.0}, {"pair": "Mn1–Mn2", "distance_Å": 5.92, "neighbours": 2, "spins": "half opposed", "J_meV": 1.1}]}, "structure": {"cell": {"a": 16.748, "b": 5.357, "c": 5.366}, "sites": [["Sr", "8c", 0.1107, 0.0049, 0], ["Mn", "4a", 0, 0, 0.4989], ["Mn", "4b", 0.25, 0.564, 0.9584], ["O", "4b", 0.25, 0.5951, 0.6061], ["O", "8c", 0.0007, 0.7494, 0.748], ["O", "8c", 0.1415, 0.0067, 0.5043]], "relaxed_in": "r²SCAN+U (U = 1.7 eV on Mn)", "starting_structure": "a calculated one from the Materials Project"}, "ground_state": {"method": "r²SCAN+U", "program": "dft", "energy_above_hull_meV_per_atom": 50, "magnetic_order": "ferrimagnetic"}, "notes_on_the_results": {"notes": ["They are fitted to E = −Σ J e·e over pairs of unit vectors, so a positive J favours parallel spins. There are 14 couplings, out to 6.6 Å, which take in those of longer bonds. Of the couplings, 9 are too small to tell from none, and taken as none. The fit misses the energies by 1.0 meV per spin, where those energies span 37 meV per spin. With only 7 of the couplings it misses by 1.7, so the others may be standing in for something else, and the results are rough.", "All of one atom's couplings add up to: Mn1 +57.0, Mn2 +17.6 meV. In such a sum each counts as positive where it favours this order. In the model, parallel spins lie 24 meV per spin above this order, with the structure held.", "Cooled in UppASD, the model ends in a spiral or canted state, 0.19 meV per spin below this order. That gain is 1.0% of the cooled state's energy. In that state the Mn1–Mn2 pairs at 4.21 Å that are opposed in this order have a mean cosine of +0.10, and the Mn1–Mn2 pairs at 4.21 Å that are parallel in this order have a mean cosine of +0.11. The gain is under twice what the fit misses its own energies by, so it doesn't show which state is really lower.", "In a classical Monte Carlo (UppASD) the cooled state orders at 58 K, against 220 K in mean field. Since that state isn't the collinear order that was calculated, neither of its temperatures is given as a value. In one direction its order has next to no stiffness, since its layers or chains are hardly coupled or since couplings cancel, and a lone layer or chain of such spins never quite orders. So the Monte Carlo's figure is only an estimate: the temperature at which the order spreads across the finite sample that was simulated, or across one of its layers. Whether and where the real crystal orders would depend on its anisotropy and on quantum fluctuations, which are left out. In a ferrimagnet the Curie–Weiss temperature describes only the susceptibility far above the transition, and says little about the transition itself.", "The remaining notes are on the crystal's structure and ground state.", "The crystal lies 50 meV per atom above another structure of this formula, a measured one (COD 1001352) in space group Pbam.", "In its magnetic order, a distortion shifts atoms by up to 0.03 Å, which is averaged out in the structure that is given."]}, "run_times": {"this_property": ["r²SCAN+U single point, 21 runs (spin-polarised): from 14 s (18 atoms, 72 k-points) to 48 s (36 atoms, 36 k-points) on 16 vCPUs (AMD EPYC), summing to 12 min.", "r²SCAN+U single point, 2 runs (18 atoms, 72 k-points, spin-polarised): 39 to 49 s each on 4 vCPUs (AMD EPYC).", "UppASD, classical Heisenberg Monte Carlo temperature scan with the model's ground state (4 spins and 18 couplings per cell, supercells of some thousands of spins): 72 s on 16 vCPUs (AMD EPYC).", "Together these used 3.5 vCPU-hours."]}}